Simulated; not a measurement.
{"formula": "BaAg2SnS4", "space_group": "I222", "property": "relaxed structure and ground state", "method": {"name": "PBE0", "program": "dft", "in_general": "The crystal is relaxed with density functional theory in a plane-wave PAW code, using PBE0, a hybrid functional with a quarter of exact exchange, with spin. DFT starts from a learned potential's guess (PET-MAD or PET-OMat) where that lies near the starting structure, and from the starting structure too where the guess goes far. A few collinear magnetic orders are tried wherever a moment survives, and the relaxation keeps the starting symmetry unless such an order lowers it. All this is at 0 K, for perfectly ordered crystals, without zero-point energy, spin–orbit coupling, a Hubbard U or long-range dispersion forces. Here r²SCAN relaxes each crystal first and searches its magnetic orders. PBE0 then relaxes it again on a coarser k-mesh, and its energy is corrected to the usual mesh by the change that r²SCAN shows between the two. In HSE06, where we tested it, that leaves an error of about 2 meV per atom in an insulator, and up to 20 in a metal. Where both functionals give a crystal no moments and a gap of over 0.15 eV, and r²SCAN shows that the coarser mesh displaces its structure, that is corrected in the same way."}, "structure": {"cell": {"a": 6.85, "b": 7.281, "c": 8.215}, "sites": [["Ag", "4i", 0, 0, 0.3055], ["Ba", "2b", 0.5, 0, 0], ["Sn", "2d", 0, 0.5, 0], ["S", "8k", 0.2022, 0.3109, 0.169]], "relaxed_in": "PBE0", "starting_structure": "a measured one from the Crystallography Open Database", "before_relaxation": {"space_group": "I222", "cell": {"a": 6.854, "b": 7.127, "c": 8.117}, "sites": [["Ag", "4i", 0, 0, 0.2959], ["Ba", "2b", 0.5, 0, 0], ["Sn", "2d", 0, 0.5, 0], ["S", "8k", 0.2016, 0.3057, 0.1681]]}}, "values": {"volume_Å3_per_atom": 25.6, "density_g_per_cm3": 4.86, "formation_energy_eV_per_atom": -0.911, "band_gap_eV": 2.09, "least_direct_gap_eV": 2.8, "magnetic_order": "none"}, "measured": ["Measured at an unlisted temperature: a = 6.854 Å, b = 7.127 Å and c = 8.117 Å (Teske and Vetter, Zeitschrift für anorganische und allgemeine Chemie 427, 200, 1976; COD 1509717). The relaxed volume is 3.3% larger. In the measured cell, the relaxed fractional coordinates put every atom within 0.08 Å of its measured place."], "notes_on_the_results": {"notes": ["Relaxed BaAg₂SnS₄: space group I222, 8 atoms in the primitive cell, 25.60 Å³ per atom, 4.86 g/cm³", "Neighbours: Ag has 4 S (2 at 2.47 and 2 at 2.88 Å, the nearest two 170° apart) and 1 Ag at 3.20 Å [AgS₄, with angles of 90, 94, 134 and 170°]. Ba has 8 S at 3.35 Å [BaS₈ triangular dodecahedron]. Sn has 4 S at 2.40 Å [SnS₄ tetrahedron]. S has 1 Sn at 2.40 Å, 2 Ag at 2.47 and 2.88 Å and 2 Ba at 3.35 Å. The shortest Ag–Sn distance is 3.78 Å and Ag–Ba 3.98 Å.", "DFT ends in this structure both from the starting structure and from a learned potential's guess.", "Formation energy: −0.911 eV per atom, from fcc Ag (space group Fm-3m), bcc Ba (space group Im-3m), grey Sn (space group Fd-3m) and orthorhombic S₈ (space group Fddd).", "Magnetism: no moments. No lower state with moments came from a search in r²SCAN, or from a start with high spins in PBE0.", "r²SCAN had relaxed the crystal to 25.39 Å³ per atom.", "Band gap (PBE0): 2.09 eV, indirect, from the zone-boundary point k = (0, 0, 1) to Γ. The least direct gap is 2.80 eV, at the zone-boundary point k = (0, 0, 1). On this structure r²SCAN's gap is 0.85 eV, and its least direct gap is 1.46 eV. Here k is in the reciprocal axes of the conventional cell."]}, "run_times": {"this_calculation": ["r²SCAN single point, 7 runs (8 atoms): from 5 s (45 k-points) to 13 s (192 k-points) on 4 vCPUs, summing to 74 s.", "r²SCAN relaxation, 2 runs (8 atoms): 13 s (96 k-points, 4 steps) and 13 s (4×4×4 k-mesh, 5 steps) on 4 vCPUs (AMD EPYC).", "PBE0 single point, 3 runs (8 atoms): from 14 s (96 k-points) to 29 s (45 k-points, spin-polarised) on 16 vCPUs (AMD EPYC), summing to 58 s.", "PBE0 single point, 2 runs (8 atoms, 45 k-points): 23 s and 63 s (spin-polarised) on 16 vCPUs (AMD EPYC).", "PBEsol+U single point (8 atoms, 16 k-points, spin-polarised): 8 s on 4 vCPUs (Intel Xeon).", "PBE0 relaxation (8 atoms, 45 k-points, 5 steps): 30 s on 16 vCPUs (AMD EPYC).", "r²SCAN single point with band energies, 2 runs (8 atoms, 5×5×5 k-mesh): 8 s (bands at 8 k-points) and 21 s (bands at 102 k-points) on 4 vCPUs (AMD EPYC).", "Together these used 56 vCPU-minutes."]}}